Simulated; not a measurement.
{"series": "Ni(tmeda)Cl2* + SiI3* → Ni(tmeda)Cl* + SiClI3* (tmeda is tetramethylethylenediamine, C6H16N2), on the clean faces of conductors", "what_changes": "the face", "about": "These values are gathered from the members' own records, and the series may have further members that aren't given here. A pair of members is compared in the methods that have both. The methods disagree on it if two put it in opposite orders, each by more than any stated margin, and it's otherwise too close to tell if one is within that margin. Signs are counted likewise. A percentage is null where the mean size is within the margin. Agreement between methods doesn't show that they're right.", "quantities": [{"quantity": "the barrier, as the rise from the reactants to the highest of them, the top and the products, in eV"}, {"quantity": "the reaction's energy, in eV", "methods_and_checks": ["Plane-wave PAW DFT. rev-vdW-DF2 made the structures and vibrations, from starts that learned potentials proposed, and r²SCAN+rVV10, optB88-vdW and RPBE are single points on those structures. optB88-vdW is close kin to rev-vdW-DF2, so their agreement shows little, and RPBE has no dispersion, so it binds large fragments too weakly. A star marks what is adsorbed. Each fragment is alone in its cell on a clean face, where a film that grows is crowded and rough. Energies are electronic, with no zero-point energy unless they say so. Against 9 binding energies of H, O and small molecules on Ru, Rh and Ir, derived from measurements, the mean absolute error was 0.33 eV (29% of the mean size) in rev-vdW-DF2, 0.49 (43%) in r²SCAN+rVV10, 0.33 (29%) in optB88-vdW and 0.29 (25%) in RPBE. In rev-vdW-DF2, all of them were too strong. RPBE's error is mostly that of NH₃ and two alkanes, which it binds too weakly or not at all. In rev-vdW-DF2, 7 differences between them of over 0.2 eV (0.61 on average) were 25% off, and 100% had the right sign. So rev-vdW-DF2 missed our pass mark (0.2 eV and 25%, with differences under 50% off and 85% right in sign). Trends between faces are barely tested. No measured case had a halogen, a precursor or a large ligand, or was on Mo or a compound. In all 26 whole reactions that were checked against tabulated enthalpies (of metal halides, carbonyls and RuO₄), all four methods put the way from the gaseous precursor to the film too far uphill, by a mean 1.6 to 1.9 eV a molecule (47% to 57% of the mean size). Their spread doesn't show this error, and how it's shared among the steps is unknown."], "members": [{"member": "NiSi(111)", "note": "SiClI3* is taken as it lands from the gas, with no full bond from its Si to the slab. A form with one may be much lower, and may be the one in which it lands on another face.", "rev-vdW-DF2": -0.59, "r²SCAN+rVV10": -0.37, "optB88-vdW": -0.47}, {"member": "NiSi₂(111)", "note": "Ni(tmeda)Cl2* is taken as it lands from the gas, with no full bond from its Ni to the slab. A form with one may be much lower, and may be the one in which it lands on another face. SiClI3* is taken as it lands from the gas, with no full bond from its Si to the slab. A form with one may be much lower, and may be the one in which it lands on another face.", "rev-vdW-DF2": -0.54, "r²SCAN+rVV10": -0.24, "optB88-vdW": -0.44}, {"member": "δ-Ni₂Si(100)", "note": "Ni(tmeda)Cl2* is taken as it lands from the gas, with no full bond from its Ni to the slab. A form with one may be much lower, and may be the one in which it lands on another face. SiClI3* is taken as it lands from the gas, with no full bond from its Si to the slab. A form with one may be much lower, and may be the one in which it lands on another face.", "rev-vdW-DF2": 0.1, "r²SCAN+rVV10": 0.16, "optB88-vdW": 0.15}]}]}